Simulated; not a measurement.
{"formula": "C5H10Ag2N4S2", "space_group": "P2/c", "property": "one free layer's structure and bands, and the energy to peel it off the crystal", "method": {"name": "r²SCAN+rVV10, with HSE06 for the gap that is marked so", "program": "dft", "known_error": "In our tests its exfoliation energies lay within the wide scatter of measurements for three crystals and 35% under the one measurement for a fourth, the gaps of 11 monolayers were on average a fifth narrower than tunnelling spectra give on a substrate (which itself narrows them), and the ionisation energies of three dichalcogenides were within 0.15 eV of the usual values on a substrate, so that with the narrow gaps their affinities came out 0.4 to 0.6 eV too large, while wide-gap BN's ionisation energy was 1.5 eV too small. Those tests were all without HSE06."}, "notes": ["The layers touch through hydrogen atoms and may be held by hydrogen bonds, which hold none of the crystals in our tests.", "Here k is in the reciprocal vectors of the layer's cell.", "The layer's values leave out spin–orbit coupling.", "The shortest contact between the crystal's layers is N–H.", "The layer was relaxed with about 14 Å of vacuum between its images, keeping its symmetry, and wasn't tested for distortions or unstable vibrations. Its cell is converged to about 0.3% by its stress, with any steps made between relaxations in fixed cells.", "The space group and the ground state are the bulk crystal's, as are the sizes of the errors in the later notes, though their warnings about the method hold for the layer too.", "The remaining notes are on the crystal's structure and ground state.", "r²SCAN+rVV10 puts Cu's and Ag's filled d levels too high, so such a compound's gap is typically 0.6 to 1.1 eV too narrow, and can close."], "caution": "Some of these results are doubtful; see the notes after them.", "values": {"exfoliation_energy_meV_per_Å2": 24.3, "exfoliation_energy_meV_per_atom": 43, "layer_band_gap_eV": 3.38, "layer_gap_is_direct": false, "layer_least_direct_gap_eV": 3.63, "layer_valence_top_at": "k = (0.5, 0)", "layer_conduction_bottom_at": "Γ", "layer_band_gap_hse06_eV": 4.11, "layer_ionisation_energy_eV": 4.68, "layer_electron_affinity_eV": 1.3, "layer_magnetic_order": "none", "layer_thickness_between_outermost_nuclei_Å": 6.28, "layer_strain_when_freed_percent": {"least": -1.9, "greatest": 0.7}, "layer_spacing_in_the_crystal_Å": 6.37, "shortest_contact_between_layers_Å": 2.25}, "structure": {"free_layer": {"layer_group_in_its_standard_setting": "p112/a", "cell": {"a": 5.845, "b": 13.832, "gamma": 92.7}, "columns": ["element", "x", "y", "height_Å"], "atoms": [["Ag", 0.3965, 0.037, -1.214], ["Ag", 0.6035, 0.463, -1.214], ["Ag", 0.3965, 0.537, 1.214], ["Ag", 0.6035, 0.963, 1.214], ["C", 0.0, 0.25, -2.404], ["C", 0.1767, 0.3073, -1.568], ["C", 0.8233, 0.1927, -1.568], ["C", 0.1133, 0.5668, -1.461], ["C", 0.8867, 0.9332, -1.461], ["C", 0.1133, 0.0668, 1.461], ["C", 0.8867, 0.4332, 1.461], ["C", 0.1767, 0.8073, 1.568], ["C", 0.8233, 0.6927, 1.568], ["C", 0.0, 0.75, 2.404], ["N", 0.3288, 0.3719, -2.382], ["N", 0.6712, 0.1281, -2.382], ["N", 0.0566, 0.9765, -1.757], ["N", 0.9435, 0.5235, -1.757], ["N", 0.0566, 0.4765, 1.757], ["N", 0.9435, 0.0235, 1.757], ["N", 0.3288, 0.8719, 2.382], ["N", 0.6712, 0.6281, 2.382], ["H", 0.3969, 0.334, -3.142], ["H", 0.6031, 0.166, -3.142], ["H", 0.088, 0.1997, -3.056], ["H", 0.912, 0.3003, -3.056], ["H", 0.2316, 0.4224, -2.815], ["H", 0.7684, 0.0776, -2.815], ["H", 0.2817, 0.2581, -1.007], ["H", 0.7183, 0.2419, -1.007], ["H", 0.0928, 0.3525, -0.838], ["H", 0.9072, 0.1475, -0.838], ["H", 0.0928, 0.8525, 0.838], ["H", 0.9072, 0.6475, 0.838], ["H", 0.2817, 0.7581, 1.007], ["H", 0.7183, 0.7419, 1.007], ["H", 0.2316, 0.9224, 2.815], ["H", 0.7684, 0.5776, 2.815], ["H", 0.088, 0.6997, 3.056], ["H", 0.912, 0.8003, 3.056], ["H", 0.3969, 0.834, 3.142], ["H", 0.6031, 0.666, 3.142], ["S", 0.3562, 0.6254, -1.106], ["S", 0.6438, 0.8746, -1.106], ["S", 0.3562, 0.1254, 1.106], ["S", 0.6438, 0.3746, 1.106]], "relaxed_in": "r²SCAN+rVV10"}, "bulk_crystal": {"cell": {"a": 5.809, "b": 6.371, "c": 14.081, "beta": 92.18}, "sites": [["Ag", "4g", 0.3997, 0.2178, 0.0407], ["C", "2e", 0, 0.365, 0.25], ["C", "4g", 0.1102, 0.2158, 0.5694], ["C", "4g", 0.1735, 0.2351, 0.3084], ["N", "4g", 0.0657, 0.254, 0.9704], ["N", "4g", 0.3249, 0.3689, 0.3692], ["H", "4g", 0.0935, 0.4679, 0.2022], ["H", "4g", 0.0866, 0.1252, 0.3546], ["H", "4g", 0.225, 0.4516, 0.4141], ["H", "4g", 0.2803, 0.1423, 0.2619], ["H", "4g", 0.3997, 0.4813, 0.3292], ["S", "4g", 0.357, 0.1659, 0.6248]], "relaxed_in": "r²SCAN+rVV10", "starting_structure": "a measured one from the Crystallography Open Database"}}, "ground_state": {"method": "r²SCAN+rVV10", "program": "dft", "energy_above_hull_meV_per_atom": 178, "magnetic_order": "none"}, "notes_on_the_results": {"notes": ["Where the edges lie is less sure than the gap, since other valleys may come close.", "In HSE06, by the DFT code, at the same positions and without spin–orbit coupling, the layer's gap is 4.11 eV, indirect by 0.27 eV. The crystal's gap in HSE06 is 4.50 eV.", "The lowest empty level lies so near the vacuum's that it may be a diffuse state, which spreads out from the layer's faces. Its depth, and so the gap and the affinity, can depend much on the functional."]}, "run_times": {"this_property": ["r²SCAN+rVV10 single point, 5 runs (46 atoms): from 11 s (40 k-points) to 13 s (8 k-points, cell with vacuum) on 16 vCPUs (AMD EPYC), summing to 58 s.", "r²SCAN+rVV10 relaxation in a fixed cell, 6 runs (46 atoms, 8 k-points, cell with vacuum): from 26 s (4 steps) to 34 s (8 steps) on 16 vCPUs (AMD EPYC), summing to 3.0 min.", "r²SCAN+rVV10 single point with band energies, 2 runs (46 atoms, 8 k-points, cell with vacuum): 29 s (bands at 33 k-points) and 37 s (bands at 32 k-points) on 16 vCPUs (AMD EPYC).", "HSE06 single point with band energies (46 atoms, 4 k-points, bands at 2 k-points, cell with vacuum): 46 s on 32 vCPUs (AMD EPYC).", "HSE06 single point with band energies (46 atoms, 18 k-points, bands at 4 k-points): 39 s on 16 vCPUs (AMD EPYC).", "Together these used 1.9 vCPU-hours."]}}